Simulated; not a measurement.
{"formula": "Sr2EuUO6", "space_group": "P2_1/c", "property": "Mössbauer parameters", "of": {"nucleus": "151Eu"}, "method": {"name": "r²SCAN", "program": "dft", "known_error": "In our tests its isomer shifts missed 26 measured ones by 1.3 mm/s on average, of a range of 14."}, "notes": ["The parameters are for atoms at rest. Velocities are for the γ ray of 21.54 keV. The coupling is eQVzz, for the ground level's tabulated quadrupole moment Q of +903 mb (Stone, IAEA, INDC(NDS)-0833, 2021).", "The isomer shift is against EuF₃, from the density at the nucleus by a straight line that is fitted to the measured shifts of 26 sites. It spreads the shifts of Eu(II) about half as widely again as they are measured. For Eu(III) it has held only in oxides and a fluoride. Beside Cl and Br, r²SCAN left that ion partly divalent, and its shift 4 mm/s too low. We haven't compared this nucleus's calculated couplings with measured ones.", "Spin–orbit coupling is left out, which can move the gradients at and beside Eu and U. In our tests it moved some heavy elements' by next to nothing, and Bi's in Bi₂Se₃ by over half.", "The gradients are those of the magnetic state, whose order, uneven filling of the orbitals or slight distortion can give a site a gradient or an asymmetry that the structure's symmetry forbids.", "In a metal, Eu that is really trivalent or of intermediate valence can come out too nearly divalent, with a shift that is several mm/s too low.", "The remaining notes are on the crystal's structure and ground state.", "r²SCAN can make the volume of a compound of divalent Eu 5% too small. It also binds trivalent Eu too weakly, by about 0.6 eV for each Eu atom beyond its usual error, in our test against measurement.", "A partly filled 5f shell has several states in r²SCAN, and a calculation can end in one that is up to 0.1 eV per atom above the lowest, with another gap and another ranking of the magnetic orders.", "The ground state's moments on uranium are the spins alone, without the orbital moments that spin–orbit coupling brings. The real moments on uranium, and their order, may be quite different, or they may vanish.", "r²SCAN can give a metal moments that are too large, or that the real one lacks, and can choose the wrong order."], "caution": "The crystal's structure or ground state is in some doubt; see the notes after the results.", "structure": {"cell": {"a": 5.993, "b": 6.157, "c": 10.448, "beta": 125}, "sites": [["Sr", "4e", 0.2344, 0.0478, 0.7477], ["Eu", "2a", 0, 0, 0], ["U", "2d", 0.5, 0, 0.5], ["O", "4e", 0.1621, 0.1884, 0.4476], ["O", "4e", 0.2487, 0.7166, 0.4354], ["O", "4e", 0.3733, 0.0484, 0.2645]], "relaxed_in": "r²SCAN", "starting_structure": "a guess, made by putting other elements into another crystal's structure, and relaxing or resizing it with learned potentials"}, "values": {"sites": {"Eu": {"isomer_shift_mm_per_s": -2.7, "quadrupole_coupling_mm_per_s": null}}}, "ground_state": {"method": "r²SCAN", "program": "dft", "energy_above_hull_meV_per_atom": 0, "magnetic_order": "antiferromagnetic", "kind_of_order_is_decided_in_this_method": false}, "notes_on_the_results": {"notes": ["At Eu the calculation gives a quadrupole coupling eQVzz of +6.36 mm/s, from Vzz = +5.06 at 69° to its shortest bond (to O) and η = 0.54, with Vzz in 10²¹ V/m².", "No quadrupole coupling is given as a value, since the f shell isn't half full, and this calculation can't be relied on for which of its orbitals are filled.", "No hyperfine field is given, since in our tests at Eu and Gd its contact part was 3 to 8 times the whole measured field.", "The remaining notes are on the crystal's structure and ground state.", "Its Eu has a moment of about 6 μB, which marks it as trivalent, or nearly so. The real trivalent ion has no moment in its ground state, since its orbital moment, which is left out here, cancels its spin. r²SCAN also puts its one empty majority-spin 4f level at or just above the Fermi level, which closes any real gap or makes it far too narrow.", "The magnetic order is undecided, since the lowest states are too close to rank with confidence.", "r²SCAN puts europium's filled 4f states too high, which often closes a gap. In that functional the crystal's electrons nearly fill whole bands, so the real one may well be a semiconductor. r²SCAN puts the filled 5f levels of uranium too high and the empty ones too low, which can close a gap. Such salts are usually insulators, so the real crystal may well have a gap."]}, "run_times": {"this_property": ["r²SCAN single point with electric field gradients, with its SCF unconverged, 2 runs (40 atoms, spin-polarised): 21 min (100 k-points) and 29 min (168 k-points) on 16 vCPUs (Intel Xeon).", "r²SCAN single point with electric field gradients, 2 runs (40 atoms, spin-polarised): 12 min (168 k-points) and 46 min (100 k-points) on 32 vCPUs.", "Together these used 44 vCPU-hours."]}}